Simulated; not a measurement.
{"material": "Si₀.₅₉₃₇₅Ge₀.₄₀₆₂₅/Ge on Si(001)", "family": "junctions of silicon, germanium and tin", "design": {"substrate": "Si", "face": "001", "first": "Si0.59375Ge0.40625", "second": "Ge"}, "junction": "Si₀.₅₉₃₇₅Ge₀.₄₀₆₂₅/Ge on Si(001)", "substrate": "Si", "face": "001", "method": "VASP. Each layer is strained to the substrate's lattice and relaxed in r²SCAN+rVV10. Its band edges are HSE06's, plus the shift that spin–orbit coupling gives the valence edge in r²SCAN. A superlattice of the two, relaxed in r²SCAN, lines them up. An alloy's conduction edge is the centre of its lowest unfolded valley. Its valence edge comes from the centre of its cell's three top levels, split again by the standard three-band formula, with its parents' calculated splitting under this strain and the cell's own strength of spin–orbit coupling.", "check_against_measurements": {"summary": "Against 19 measured junctions on (001), the barrier for holes missed by 0.10 eV on average, which passed narrowly. Most were measured by only one laboratory each, 17 have pure silicon as one side, and only three differ in tin, by up to 10%. The four barriers for electrons all join silicon to alloys with at most 35% germanium, so those in germanium-rich or tin alloys are unchecked, as are junctions of germanium with its tin alloys, the (110) face and the gaps.", "properties": {"barrier for holes": {"bar": "met", "least_change_taken_as_resolved": "0.2 eV"}, "barrier for electrons": {"bar": "missed, with only four measured junctions against the six needed, though those were 0.05 eV off on average", "least_change_taken_as_resolved": "0.2 eV"}}}, "limits": "The atoms are at rest and the interfaces abrupt. Each layer is taken as coherent and uniform, whether or not it could be grown so. This method's gaps are mostly too small, by up to about 0.3 eV in cubic III–V compounds, 0.5 in cubic II–VI ones and 0.9 in ZnO, so it can close a narrow gap that is really open. Against the centre of the top levels in cells of 256 atoms, in r²SCAN without spin–orbit coupling, an alloy's valence edge was mostly within 0.04 eV, but up to 0.12 too low in alloys of very unlike anions, whose highest, partly localised level lay up to 0.18 above it. The small cell also mixes the valleys, so the conduction edge can lie 0.3 eV above the cell's lowest level, and is then uncertain by about 0.1.", "definition": "A barrier is the step in energy that a carrier meets in passing from the first layer into the second, as the mean of the superlattice's two interfaces. For electrons it is the second layer's conduction edge less the first's, and for holes the first layer's valence edge less the second's.", "barriers_eV": {"HSE06": {"electrons": 0.255, "holes": -0.585}, "HSE06 with spin–orbit coupling": {"electrons": 0.255, "holes": -0.631}}, "alignment_as_calculated": "of type II, with electrons in the first layer and holes in the second, whose edges lie 0.20 eV apart (within the method's error of touching)", "first_layer": {"material": "Si0.59375Ge0.40625", "cell": "one special quasirandom structure of 32 atoms", "unstrained_a_by_Vegards_law_A": 5.521, "mean_strain_in_plane_percent": -1.61, "strain_along_growth_axis_percent": 0.97, "mean_tensile_stress_in_plane_GPa": -2.6, "mean_bond_lengths_A": {"Ge–Ge": 2.417, "Si–Ge": 2.381, "Si–Si": 2.343}, "band_gap_eV": {"HSE06": 0.883, "HSE06 with spin–orbit coupling": 0.831}, "HSE06_valleys_above_conduction_edge_eV": {"Δ": [0.0, 0.0, 0.21], "X": [0.14, 0.13, 0.3], "L": [0.71, 0.7, 0.72, 0.7], "Γ": [2.03]}, "splitting_of_top_two_valence_bands_from_its_parents_under_this_strain_eV": 0.078, "small_cells_own_highest_level_above_the_valence_edge_eV": 0.005, "structure_before_relaxing": {"cell_A": [[7.682, 0.0, 0.0], [0.0, 7.682, 0.0], [0.0, 0.0, 11.212]], "symbols": ["Ge", "Si", "Si", "Si", "Ge", "Ge", "Si", "Si", "Ge", "Si", "Si", "Si", "Si", "Si", "Si", "Ge", "Ge", "Si", "Ge", "Si", "Si", "Ge", "Ge", "Ge", "Si", "Si", "Si", "Ge", "Si", "Ge", "Ge", "Si"], "positions_A": [[0.0, 0.0, 0.701], [1.92, 0.0, 2.102], [1.92, 1.92, 3.504], [0.0, 1.92, 4.905], [0.0, 0.0, 6.307], [1.92, 0.0, 7.708], [1.92, 1.92, 9.11], [0.0, 1.92, 10.511], [0.0, 3.841, 0.701], [1.92, 3.841, 2.102], [1.92, 5.762, 3.504], [0.0, 5.762, 4.905], [0.0, 3.841, 6.307], [1.92, 3.841, 7.708], [1.92, 5.762, 9.11], [0.0, 5.762, 10.511], [3.841, 0.0, 0.701], [5.762, 0.0, 2.102], [5.762, 1.92, 3.504], [3.841, 1.92, 4.905], [3.841, 0.0, 6.307], [5.762, 0.0, 7.708], [5.762, 1.92, 9.11], [3.841, 1.92, 10.511], [3.841, 3.841, 0.701], [5.762, 3.841, 2.102], [5.762, 5.762, 3.504], [3.841, 5.762, 4.905], [3.841, 3.841, 6.307], [5.762, 3.841, 7.708], [5.762, 5.762, 9.11], [3.841, 5.762, 10.511]]}, "structure_after_relaxing": {"cell_A": [[7.682, 0.0, 0.0], [0.0, 7.682, 0.0], [0.0, 0.0, 11.149]], "symbols": ["Ge", "Si", "Si", "Si", "Ge", "Ge", "Si", "Si", "Ge", "Si", "Si", "Si", "Si", "Si", "Si", "Ge", "Ge", "Si", "Ge", "Si", "Si", "Ge", "Ge", "Ge", "Si", "Si", "Si", "Ge", "Si", "Ge", "Ge", "Si"], "positions_A": [[0.014, 0.027, 0.723], [1.917, 0.003, 2.146], [1.931, 1.929, 3.489], [0.032, 1.952, 4.861], [0.014, -0.008, 6.217], [1.946, -0.0, 7.685], [1.9, 1.952, 9.054], [0.029, 1.926, 10.448], [0.01, 3.816, 0.728], [1.944, 3.839, 2.12], [1.901, 5.755, 3.468], [0.009, 5.729, 4.84], [0.038, 3.848, 6.24], [1.918, 3.84, 7.656], [1.952, 5.729, 9.048], [0.033, 5.758, 10.441], [3.827, -0.031, 0.729], [5.766, -0.02, 2.115], [5.751, 1.931, 3.496], [3.809, 1.925, 4.889], [3.826, 0.025, 6.242], [5.736, 0.004, 7.631], [5.784, 1.929, 9.075], [3.81, 1.953, 10.476], [3.83, 3.869, 0.733], [5.737, 3.861, 2.09], [5.782, 5.75, 3.474], [3.834, 5.758, 4.868], [3.805, 3.818, 6.262], [5.765, 3.837, 7.603], [5.727, 5.752, 9.068], [3.807, 5.729, 10.469]]}}, "second_layer": {"material": "Ge", "cell": "four atoms", "unstrained_a_by_Vegards_law_A": 5.65, "mean_strain_in_plane_percent": -3.86, "strain_along_growth_axis_percent": 2.84, "mean_tensile_stress_in_plane_GPa": -6.5, "mean_bond_lengths_A": {"Ge–Ge": 2.408}, "band_gap_eV": {"HSE06": 0.553, "HSE06 with spin–orbit coupling": 0.455}, "HSE06_valleys_above_conduction_edge_eV": {"Δ": [-0.0, -0.0, 0.68], "L": [0.13, 0.13, 0.13, 0.13], "X": [0.23, 0.23, 0.83], "Γ": [0.62]}, "r2SCAN_splitting_of_top_two_valence_bands_eV": 0.162, "structure_before_relaxing": {"cell_A": [[3.841, 0.0, 0.0], [0.0, 3.841, 0.0], [0.0, 0.0, 5.863]], "symbols": ["Ge", "Ge", "Ge", "Ge"], "positions_A": [[0.0, 0.0, 0.733], [1.92, 0.0, 2.199], [1.92, 1.92, 3.664], [0.0, 1.92, 5.13]]}, "structure_after_relaxing": {"cell_A": [[3.841, 0.0, 0.0], [0.0, 3.841, 0.0], [0.0, 0.0, 5.81]], "symbols": ["Ge", "Ge", "Ge", "Ge"], "positions_A": [[0.0, -0.0, 0.726], [1.92, 0.0, 2.179], [1.92, 1.92, 3.632], [-0.0, 1.92, 5.084]]}}, "superlattice_before_relaxing": {"cell_A": [[7.682, 0.0, 0.0], [0.0, 7.682, 0.0], [0.0, 0.0, 34.155]], "symbols": ["Ge", "Si", "Si", "Si", "Ge", "Ge", "Si", "Si", "Ge", "Si", "Si", "Si", "Si", "Si", "Si", "Ge", "Ge", "Si", "Ge", "Si", "Si", "Ge", "Ge", "Ge", "Si", "Si", "Si", "Ge", "Si", "Ge", "Ge", "Si", "Ge", "Si", "Si", "Si", "Ge", "Si", "Si", "Si", "Ge", "Si", "Ge", "Si", "Si", "Si", "Si", "Ge", "Ge", "Ge", "Ge", "Ge", "Ge", "Ge", "Ge", "Ge", "Ge", "Ge", "Ge", "Ge", "Ge", "Ge", "Ge", "Ge", "Ge", "Ge", "Ge", "Ge", "Ge", "Ge", "Ge", "Ge", "Ge", "Ge", "Ge", "Ge", "Ge", "Ge", "Ge", "Ge", "Ge", "Ge", "Ge", "Ge", "Ge", "Ge", "Ge", "Ge", "Ge", "Ge", "Ge", "Ge", "Ge", "Ge", "Ge", "Ge"], "positions_A": [[0.014, 0.027, 0.723], [1.917, 0.003, 2.146], [1.931, 1.929, 3.489], [0.032, 1.952, 4.861], [0.014, 7.674, 6.217], [1.946, 7.682, 7.685], [1.9, 1.952, 9.054], [0.029, 1.926, 10.448], [0.01, 3.816, 0.728], [1.944, 3.839, 2.12], [1.901, 5.755, 3.468], [0.009, 5.729, 4.84], [0.038, 3.848, 6.24], [1.918, 3.84, 7.656], [1.952, 5.729, 9.048], [0.033, 5.758, 10.441], [3.827, 7.651, 0.729], [5.766, 7.662, 2.115], [5.751, 1.931, 3.496], [3.809, 1.925, 4.889], [3.826, 0.025, 6.242], [5.736, 0.004, 7.631], [5.784, 1.929, 9.075], [3.81, 1.953, 10.476], [3.83, 3.869, 0.733], [5.737, 3.861, 2.09], [5.782, 5.75, 3.474], [3.834, 5.758, 4.868], [3.805, 3.818, 6.262], [5.765, 3.837, 7.603], [5.727, 5.752, 9.068], [3.807, 5.729, 10.469], [0.014, 0.027, 11.872], [1.917, 0.003, 13.295], [1.931, 1.929, 14.638], [0.032, 1.952, 16.01], [0.01, 3.816, 11.877], [1.944, 3.839, 13.269], [1.901, 5.755, 14.617], [0.009, 5.729, 15.989], [3.827, 7.651, 11.878], [5.766, 7.662, 13.264], [5.751, 1.931, 14.645], [3.809, 1.925, 16.038], [3.83, 3.869, 11.882], [5.737, 3.861, 13.239], [5.782, 5.75, 14.623], [3.834, 5.758, 16.017], [0.0, 0.0, 17.45], [1.92, 0.0, 18.902], [1.92, 1.92, 20.355], [0.0, 1.92, 21.808], [0.0, 0.0, 23.26], [1.92, 0.0, 24.713], [1.92, 1.92, 26.165], [0.0, 1.92, 27.618], [0.0, 0.0, 29.071], [1.92, 0.0, 30.523], [1.92, 1.92, 31.976], [0.0, 1.92, 33.428], [0.0, 3.841, 17.45], [1.92, 3.841, 18.902], [1.92, 5.762, 20.355], [0.0, 5.762, 21.808], [0.0, 3.841, 23.26], [1.92, 3.841, 24.713], [1.92, 5.762, 26.165], [0.0, 5.762, 27.618], [0.0, 3.841, 29.071], [1.92, 3.841, 30.523], [1.92, 5.762, 31.976], [0.0, 5.762, 33.428], [3.841, 0.0, 17.45], [5.762, 0.0, 18.902], [5.762, 1.92, 20.355], [3.841, 1.92, 21.808], [3.841, 0.0, 23.26], [5.762, 0.0, 24.713], [5.762, 1.92, 26.165], [3.841, 1.92, 27.618], [3.841, 0.0, 29.071], [5.762, 0.0, 30.523], [5.762, 1.92, 31.976], [3.841, 1.92, 33.428], [3.841, 3.841, 17.45], [5.762, 3.841, 18.902], [5.762, 5.762, 20.355], [3.841, 5.762, 21.808], [3.841, 3.841, 23.26], [5.762, 3.841, 24.713], [5.762, 5.762, 26.165], [3.841, 5.762, 27.618], [3.841, 3.841, 29.071], [5.762, 3.841, 30.523], [5.762, 5.762, 31.976], [3.841, 5.762, 33.428]]}, "superlattice_after_relaxing": {"cell_A": [[7.682, 0.0, 0.0], [0.0, 7.682, 0.0], [0.0, 0.0, 34.155]], "symbols": ["Ge", "Si", "Si", "Si", "Ge", "Ge", "Si", "Si", "Ge", "Si", "Si", "Si", "Si", "Si", "Si", "Ge", "Ge", "Si", "Ge", "Si", "Si", "Ge", "Ge", "Ge", "Si", "Si", "Si", "Ge", "Si", "Ge", "Ge", "Si", "Ge", "Si", "Si", "Si", "Ge", "Si", "Si", "Si", "Ge", "Si", "Ge", "Si", "Si", "Si", "Si", "Ge", "Ge", "Ge", "Ge", "Ge", "Ge", "Ge", "Ge", "Ge", "Ge", "Ge", "Ge", "Ge", "Ge", "Ge", "Ge", "Ge", "Ge", "Ge", "Ge", "Ge", "Ge", "Ge", "Ge", "Ge", "Ge", "Ge", "Ge", "Ge", "Ge", "Ge", "Ge", "Ge", "Ge", "Ge", "Ge", "Ge", "Ge", "Ge", "Ge", "Ge", "Ge", "Ge", "Ge", "Ge", "Ge", "Ge", "Ge", "Ge"], "positions_A": [[0.001, 0.003, 0.735], [1.917, 0.004, 2.141], [1.928, 1.931, 3.485], [0.034, 1.953, 4.864], [0.015, 7.674, 6.217], [1.946, 7.682, 7.686], [1.901, 1.953, 9.056], [0.032, 1.927, 10.451], [0.002, 3.839, 0.731], [1.949, 3.838, 2.107], [1.904, 5.753, 3.463], [0.011, 5.727, 4.837], [0.039, 3.849, 6.24], [1.918, 3.841, 7.657], [1.953, 5.728, 9.05], [0.035, 5.757, 10.444], [3.841, 7.675, 0.744], [5.766, 7.662, 2.136], [5.753, 1.935, 3.505], [3.805, 1.927, 4.888], [3.824, 0.026, 6.241], [5.735, 0.004, 7.631], [5.784, 1.93, 9.078], [3.809, 1.956, 10.481], [3.839, 3.845, 0.726], [5.733, 3.861, 2.095], [5.779, 5.747, 3.481], [3.831, 5.757, 4.87], [3.803, 3.817, 6.262], [5.765, 3.837, 7.603], [5.726, 5.752, 9.072], [3.805, 5.727, 10.475], [0.018, 0.028, 11.874], [1.917, 0.005, 13.304], [1.929, 1.925, 14.658], [0.021, 1.926, 16.016], [0.012, 3.816, 11.883], [1.941, 3.839, 13.285], [1.892, 5.759, 14.633], [-0.003, 5.756, 16.002], [3.824, 7.652, 11.881], [5.766, 7.663, 13.256], [5.753, 1.923, 14.642], [3.82, 1.92, 16.035], [3.828, 3.869, 11.894], [5.741, 3.861, 13.246], [5.791, 5.76, 14.616], [3.845, 5.764, 15.998], [0.003, -0.001, 17.407], [1.912, -0.002, 18.885], [1.916, 1.919, 20.341], [0.001, 1.921, 21.801], [-0.001, -0.001, 23.254], [1.921, -0.0, 24.708], [1.92, 1.92, 26.164], [-0.001, 1.919, 27.622], [0.0, -0.0, 29.081], [1.925, 0.0, 30.534], [1.93, 1.923, 31.989], [-0.001, 1.921, 33.427], [0.002, 3.843, 17.417], [1.915, 3.843, 18.889], [1.918, 5.763, 20.343], [-0.001, 5.762, 21.798], [-0.001, 3.842, 23.254], [1.921, 3.841, 24.709], [1.92, 5.762, 26.165], [-0.0, 5.763, 27.621], [0.0, 3.841, 29.076], [1.922, 3.839, 30.529], [1.923, 5.758, 31.983], [0.004, 5.761, 33.434], [3.839, 0.02, 17.441], [5.771, 0.004, 18.879], [5.766, 1.919, 20.342], [3.841, 1.921, 21.794], [3.842, -0.0, 23.251], [5.761, 0.0, 24.709], [5.762, 1.92, 26.164], [3.842, 1.92, 27.619], [3.841, 0.0, 29.074], [5.757, -0.001, 30.535], [5.752, 1.923, 31.988], [3.842, 1.941, 33.461], [3.839, 3.822, 17.44], [5.767, 3.838, 18.884], [5.764, 5.763, 20.336], [3.842, 5.761, 21.794], [3.842, 3.841, 23.252], [5.761, 3.841, 24.71], [5.762, 5.762, 26.165], [3.841, 5.762, 27.62], [3.841, 3.84, 29.073], [5.76, 3.841, 30.53], [5.759, 5.758, 31.99], [3.837, 5.736, 33.45]]}, "run_times": ["r²SCAN+rVV10 relaxation of a strained layer in VASP, 2 runs (4 to 32 atoms): 154 to 846 s each on 16 vCPUs (Intel Xeon).", "r²SCAN and HSE06 levels of a strained layer in VASP, 2 runs (4 to 32 atoms): 197 to 1,617 s each on 16 vCPUs (AMD EPYC).", "r²SCAN levels of a strained layer, without and with spin–orbit coupling, in VASP, 2 runs (4 to 32 atoms): 65 to 429 s each on 16 vCPUs (Intel Xeon).", "r²SCAN relaxation of the superlattice in VASP (96 atoms): 708 s on 60 vCPUs (Intel Xeon)."]}